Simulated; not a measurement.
{"film": "amorphous La₂Si₂O₇", "guest": "Cu", "method": "Plane-wave PAW DFT in our DFT code, at Γ, in fixed periodic cells with one added atom of the guest. Many starts were proposed by a learned potential, and r²SCAN found every structure here, with a cutoff of 330 eV, coarse grids and a held total spin. Energies are single points at those structures, with a free spin and the program's search for lower electronic states, in r²SCAN, r²SCAN+rVV10 and PBEsol at 570 eV, and in HSE06 and DD-PBE0 at 510 eV. (The cutoffs are smooth, and the program's warnings quote their upper ends, 10% higher.) Another method may prefer another site, spin or path than r²SCAN's. DD-PBE0 is PBE0 with 1/ε∞ of exact exchange, here 0.31. A full shell with a wide gap was tested for a magnetic state only in r²SCAN. There is no spin–orbit coupling, and no thermal or zero-point term. A cell's highest filled and lowest empty Kohn–Sham levels are given where they lie at the guest, shifted for its images, which can put them outside the gap.", "cells": "The film is modelled by 6 periodic cells, with no surface, which were chosen from 8 for a low energy, a wide gap and few dangling bonds. First the learned potential PET-MAD-S 1.6 quenched them from the melt at a median rate of about 70 K/ps, with springs to keep hot anions from pairing. r²SCAN, in an earlier build of our DFT code, then aged each by keeping whichever of over 100 local disturbances lowered it, and r²SCAN+rVV10 relaxed it to zero stress. This record uses 2 of them.", "check_against_measurements": "We found no measured energy of solution or charge level to check these against. Ten ions' bonds in silica, two silicate glasses and As₂Se₃ were a mean of 3.7% from those in X-ray absorption, and mostly too long, which missed our mark of 3%. The measured ions have compensating charges nearby, which these lack, and six are in a glass of another composition.", "known_errors": "Cells scatter by a median 0.14 eV, and in 10 trials another seed's first search moved the stablest energy by a mean of 0.15 eV (each about 6% of a typical one), and at worst by 0.65 eV. In cells four times as large, 9 energies at charge +1 moved by a mean of 0.02 eV (about 1%), 16 at +2 by 0.10 eV (2%), and 10 at higher charges by 0.25 eV (5%), and at worst by 0.53 eV. About a tenth of charged sites have a potential that is centred away from the guest, and can be further off. VASP's r²SCAN, at the same structures, differed from 21 energies of solution by a mean of 0.04 eV (1.5%). A search twice as hard found a site over 0.1 eV lower for 16 of 81 charges, and ended that much higher for 3. Real films have rarer and deeper sites, and other defects, than a few small cells do, and their density may differ.", "film_alone": {"atoms_in_a_cell": {"La": 20, "O": 70, "Si": 20}, "density_g_per_cm3": 4.71, "r²SCAN_permittivity_at_Γ_as_a_median_of_three_cells": {"static": 13.55, "optical": 3.24}, "gap_at_Γ_eV": {"r²SCAN": 4.78, "r²SCAN+rVV10": 4.72, "PBEsol": 4.19, "HSE06": 6.01, "DD-PBE0": 7.32}}, "definitions": "An energy of solution is that of moving one atom from its own crystal (fcc Cu, relaxed in each semilocal method on a dense mesh), or from the vacuum, to the lowest site found in a cell. Any electrons go to or from the middle of that method's gap. A real contact sets another Fermi level, and each eV higher adds the charge × 1 eV, so a negative energy needn't mean that the metal dissolves. A charge is the whole cell's, and needn't be the guest's oxidation state. Its images are corrected by Kumagai and Oba's scheme. Charges from −1 to +2 were tried. A learned potential relaxed over 100 starts in a cell, in its voids and its bonds, and at each charge r²SCAN relaxed the lowest few and some others. In cell 1 r²SCAN also started from low sites found there for W and Ga. In cell 2 r²SCAN also started from low sites found there for Fe and Al. The guest replaces no atom, so a slow reaction with the film could end lower. A charge has values only if r²SCAN leaves no loose electron, hole or spin in the film in at least half of the cells, though the film's own bonds may take up or give a pair of electrons. A level under 0 or over the gap lies in a band. Two of the film's atoms count as bonded up to 0.33 Å over their covalent radii's sum, unless both are Si, Ge, B or P and they share two or more N, O or C neighbours. A bond is listed as broken or made only if their distance also changes by over 0.5 Å, and a metal's contacts with metals, Si or Ge aren't listed.", "stablest_charge_at_mid-gap": {"r²SCAN": "+1", "r²SCAN+rVV10": "+1", "PBEsol": "+1", "HSE06": "+1", "DD-PBE0": "+1"}, "its_mean_energy_of_solution_eV": {"from_its_crystal": {"r²SCAN": 0.48, "r²SCAN+rVV10": 0.33, "PBEsol": 0.69}, "from_the_free_atom": {"r²SCAN": -3.42, "r²SCAN+rVV10": -3.8, "PBEsol": -3.39, "HSE06": -2.74, "DD-PBE0": -2.85}}, "references'_moments_μB": {"the_free_atom": 1.0}, "mean_charge_levels_over_the_valence_edge_eV": {"r²SCAN": {"+2/+1": 1.99, "+1/−1": 3.58}, "r²SCAN+rVV10": {"+2/+1": 1.97, "+1/−1": 3.56}, "PBEsol": {"+2/+1": 1.48, "+1/−1": 3.21}, "HSE06": {"+2/+1": 2.78, "+1/−1": 4.41}, "DD-PBE0": {"+2/+1": 3.6, "+1/−1": 5.2}}, "methods_agree_on": {"the_stablest_charge": true, "the_sign_from_its_crystal": true, "the_sign_from_the_free_atom": true}, "by_charge": {"−1": {"mean_from_its_crystal_eV": {"r²SCAN": 2.86, "r²SCAN+rVV10": 2.74, "PBEsol": 2.91}, "mean_from_the_free_atom_eV": {"r²SCAN": -1.04, "r²SCAN+rVV10": -1.4, "PBEsol": -1.16, "HSE06": 0.08, "DD-PBE0": 0.24}, "r²SCAN_lowest_sites": {"cell 1": {"from_its_crystal_eV": 3.18, "charge_correction_in_that_eV": 0.19, "film's_bonds_changed": {"broken": {"La–O": 42, "Si–O": 1}, "made": {"La–O": 42, "Si–O": 1}}, "neighbours_Å": "La 3.08, La 3.10", "guest's_Bader_charge_e": -0.43, "cell's_moment_μB": 0, "highest_filled_level": {"over_the_film's_valence_edge_eV": 3.15, "share_on_the_guest": 0.65}, "atoms_within_3.6_Å_of_the_guest_xyz": "O -1.85 0.34 1.80; O 1.14 -2.45 0.68; La -0.99 -1.47 -2.52; La 0.88 2.85 -0.85; O -1.10 -3.15 -0.61; O -2.79 0.72 -2.01; O 2.47 -0.43 2.50; O 3.12 1.49 0.77; O 3.46 -0.78 -0.16; Si -3.17 -0.53 1.61"}, "cell 2": {"from_its_crystal_eV": 2.54, "charge_correction_in_that_eV": 0.12, "film's_bonds_changed": {"broken": {"Si–O": 1}, "made": {"La–O": 3}}, "neighbours_Å": "O 1.90, Si 2.25, O 2.52, La 3.16, La 3.47", "guest's_Bader_charge_e": 0.12, "cell's_moment_μB": 0, "highest_filled_level": {"over_the_film's_valence_edge_eV": 1.79, "share_on_the_guest": 0.59}, "atoms_within_3.6_Å_of_the_guest_xyz": "O -0.33 0.88 -1.65; Si 1.01 -1.00 1.74; O -2.11 0.99 0.98; O 0.75 2.00 1.67; O 0.63 -2.70 -1.18; La -1.20 -2.92 0.23; O 2.63 -0.88 1.54; La 1.41 2.79 -0.85; O 0.66 -2.59 1.96; O 0.45 -0.41 3.28; La -2.51 1.92 -1.15; O 2.90 0.75 -1.66; La 2.86 -1.65 -1.09; O -2.82 -1.59 1.29; O -0.85 3.44 -0.39; Si -3.12 -0.05 1.74"}}}, "0": {"mean_from_its_crystal_eV": {"r²SCAN": 2.02, "r²SCAN+rVV10": 1.87, "PBEsol": 2.21}, "mean_from_the_free_atom_eV": {"r²SCAN": -1.88, "r²SCAN+rVV10": -2.27, "PBEsol": -1.87, "HSE06": -0.97, "DD-PBE0": -0.97}, "r²SCAN_lowest_sites": {"cell 1": {"from_its_crystal_eV": 1.89, "film's_bonds_changed": {"broken": {"La–O": 42, "Si–O": 1}, "made": {"La–O": 41, "Si–O": 1}}, "neighbours_Å": "O 2.02, O 2.11, La 3.48, La 3.87", "guest's_Bader_charge_e": 0.17, "cell's_moment_μB": 1.0, "guest's_Hirshfeld_moment_μB": 0.39, "highest_filled_level": {"over_the_film's_valence_edge_eV": 3.41, "share_on_the_guest": 0.51}, "lowest_empty_level": {"over_the_film's_valence_edge_eV": 4.4, "share_on_the_guest": 0.38}, "atoms_within_3.6_Å_of_the_guest_xyz": "O -1.57 0.75 1.03; O 1.16 -1.76 -0.01; O -0.18 -1.36 2.41; Si 0.24 -3.08 -0.29; Si -2.96 -0.06 0.93; O -0.97 -2.67 -1.28; O 2.63 0.08 1.86; La -0.87 -1.01 -3.21; O -3.00 -1.70 0.96"}, "cell 2": {"from_its_crystal_eV": 2.15, "film's_bonds_changed": {"broken": {"La–O": 1}}, "neighbours_Å": "O 1.82, O 1.88", "guest's_Bader_charge_e": 0.34, "cell's_moment_μB": 1.0, "guest's_Hirshfeld_moment_μB": 0.14, "atoms_within_3.6_Å_of_the_guest_xyz": "O 0.06 1.25 -1.33; O 0.16 -0.97 1.61; O 0.78 -2.56 -0.65; O -1.89 1.20 1.69; Si 1.31 -0.37 2.52; La -2.26 1.93 -0.58; La -1.12 -2.81 0.68; O 1.12 1.29 2.59; La 1.68 2.85 -0.54; La -0.23 0.05 -3.35; O 3.16 0.74 -1.15; O -0.52 3.40 0.34; La 3.12 -1.62 -0.56; O 2.77 -0.85 2.09"}}}, "+1": {"mean_from_its_crystal_eV": {"r²SCAN": 0.48, "r²SCAN+rVV10": 0.33, "PBEsol": 0.69}, "mean_from_the_free_atom_eV": {"r²SCAN": -3.42, "r²SCAN+rVV10": -3.8, "PBEsol": -3.39, "HSE06": -2.74, "DD-PBE0": -2.85}, "r²SCAN_lowest_sites": {"cell 1": {"from_its_crystal_eV": 0.37, "charge_correction_in_that_eV": 0.1, "film's_bonds_changed": {"broken": {"La–O": 41, "Si–O": 1}, "made": {"La–O": 41, "Si–O": 1}}, "neighbours_Å": "O 1.87, O 1.90, O 2.23", "guest's_Bader_charge_e": 0.67, "cell's_moment_μB": 0, "highest_filled_level": {"over_the_film's_valence_edge_eV": 1.52, "share_on_the_guest": 0.77}, "atoms_within_3.6_Å_of_the_guest_xyz": "O -1.42 1.10 0.53; O 1.23 -1.37 -0.48; O -0.07 -1.01 1.98; Si 0.35 -2.73 -0.78; Si -2.83 0.28 0.47; O -0.85 -2.34 -1.79; O 2.72 0.43 1.40; O -2.84 -1.36 0.53; Si -0.04 -0.21 3.41; O -0.05 -3.38 0.66; La 2.12 -1.93 1.92; O 0.05 1.40 3.20"}, "cell 2": {"from_its_crystal_eV": 0.59, "charge_correction_in_that_eV": 0.07, "film's_bonds_changed": {"broken": {"La–O": 7}, "made": {"La–O": 4}}, "neighbours_Å": "O 1.80, O 1.85", "guest's_Bader_charge_e": 0.61, "cell's_moment_μB": 0, "highest_filled_level": {"over_the_film's_valence_edge_eV": 0.78, "share_on_the_guest": 0.72}, "atoms_within_3.6_Å_of_the_guest_xyz": "O -0.11 1.11 -1.41; O 0.05 -0.99 1.57; O 0.67 -2.46 -0.83; Si 1.26 -0.43 2.45; O -2.12 1.47 1.53; O 1.10 1.24 2.50; O -2.66 -1.12 0.97; La -2.22 2.12 -0.75; La -1.13 -2.93 0.63; O -0.39 3.33 0.36; La 1.75 2.82 -0.59; O 3.13 0.66 -1.26; O 2.67 -0.99 1.98; La -0.13 0.11 -3.50; Si -2.88 0.11 2.03; La 3.09 -1.67 -0.62"}}}, "+2": {"mean_from_its_crystal_eV": {"r²SCAN": 0.88, "r²SCAN+rVV10": 0.73, "PBEsol": 1.31}, "mean_from_the_free_atom_eV": {"r²SCAN": -3.02, "r²SCAN+rVV10": -3.41, "PBEsol": -2.77, "HSE06": -2.51, "DD-PBE0": -2.79}, "r²SCAN_lowest_sites": {"cell 1": {"from_its_crystal_eV": 0.65, "charge_correction_in_that_eV": 0.39, "film's_bonds_changed": {"broken": {"La–O": 43, "Si–O": 2}, "made": {"La–O": 40, "Si–O": 2}}, "neighbours_Å": "O 1.90, O 2.00, O 2.02, O 2.03", "guest's_Bader_charge_e": 1.19, "cell's_moment_μB": 1.0, "guest's_Hirshfeld_moment_μB": 0.66, "highest_filled_level": {"over_the_film's_valence_edge_eV": 0.45, "share_on_the_guest": 0.35}, "lowest_empty_level": {"over_the_film's_valence_edge_eV": 2.43, "share_on_the_guest": 0.64}, "atoms_within_3.6_Å_of_the_guest_xyz": "O 0.17 0.82 -1.70; O 1.88 -0.69 -0.08; O -0.03 -1.00 1.76; O -1.73 0.85 0.64; O -0.80 -2.28 -1.21; Si 3.15 0.33 0.12; Si -3.18 0.16 0.43; O 2.66 1.92 0.23; Si -0.04 -0.37 3.29; La -0.56 -0.78 -3.30; O -3.22 -1.47 0.50; O -0.45 1.18 3.35"}, "cell 2": {"from_its_crystal_eV": 1.11, "charge_correction_in_that_eV": 0.27, "film's_bonds_changed": {"broken": {"La–O": 7, "Si–O": 1}, "made": {"La–O": 5, "Si–O": 1}}, "neighbours_Å": "O 1.85, O 1.86, O 1.89, O 2.36", "guest's_Bader_charge_e": 1.15, "cell's_moment_μB": 1.0, "guest's_Hirshfeld_moment_μB": 0.66, "highest_filled_level": {"over_the_film's_valence_edge_eV": -0.13, "share_on_the_guest": 0.53}, "lowest_empty_level": {"over_the_film's_valence_edge_eV": 1.38, "share_on_the_guest": 0.64}, "atoms_within_3.6_Å_of_the_guest_xyz": "O 0.17 -1.76 0.55; O -0.25 0.38 -1.80; O 0.55 0.80 1.62; O -2.20 0.46 0.72; O -0.68 2.77 -0.61; La 1.58 2.19 -1.51; Si 2.01 1.44 1.87; O 2.79 1.41 0.46; Si 0.68 -2.41 1.97; La -2.50 1.42 -1.45; La -1.47 1.36 2.80; Si -3.18 -0.75 1.28; O 0.24 -2.80 -2.11; O 2.86 -0.15 -2.17"}}}}, "doubts": ["Some of these results are doubtful; see the notes after them."], "notes_on_the_results": {"doubts": ["At charge −1 in cell 1, the film ends 0.88 eV lower in r²SCAN once the guest is taken out again, and that gain isn't counted.", "At charge 0 in cell 1, the film ends 0.88 eV lower in r²SCAN once the guest is taken out again, and that gain isn't counted.", "At charge 0 in cell 2, in r²SCAN, r²SCAN+rVV10, PBEsol, HSE06 and DD-PBE0, an electron lies in the film, away from the guest.", "At charge +1 in cell 1, the film ends 0.88 eV lower in r²SCAN once the guest is taken out again, and that gain isn't counted.", "At charge +1 in cell 2, the film ends 0.11 eV lower in r²SCAN once the guest is taken out again, and that gain isn't counted.", "At charge +2 in cell 1, a site that was lower only by the film's own settling was passed over."]}, "run_times": ["the guest's starting places, by geometry alone, 2 runs: 11 to 12 s each on 4 vCPUs (AMD EPYC).", "relaxations with a learned potential, and not DFT, 16 runs (111 atoms): 5 to 63 s each on one shared H100.", "relaxations at each charge, in r²SCAN at the searches' cutoff, in our DFT code, 2 runs (111 atoms): 82 to 99 s each on one H200.", "relaxations at each charge, in r²SCAN at the searches' cutoff, in our DFT code, 10 runs (111 atoms): 205 to 1,165 s each on 4 vCPUs (AMD EPYC, AMD EPYC 9755).", "relaxations of the film with the guest taken out, in r²SCAN at the searches' cutoff, in our DFT code, 9 runs (110 atoms): 192 to 679 s each on 4 vCPUs (AMD EPYC 9755).", "single points in r²SCAN, with the search for lower states, in our DFT code, 9 runs (110 atoms): 70 to 326 s each on 8 vCPUs (AMD EPYC 9755).", "single points in r²SCAN, then r²SCAN+rVV10, then PBEsol, with the search for lower states, in our DFT code, 10 runs (110 to 111 atoms): 94 to 471 s each on 8 vCPUs (AMD EPYC, AMD EPYC 9755, Intel Xeon).", "single points in HSE06, then DD-PBE0, with the search for lower states, in our DFT code, 5 runs (110 to 111 atoms): 14 to 28 s each on one H200.", "single points in HSE06, then DD-PBE0, with the search for lower states, in our DFT code, 5 runs (111 atoms): 21 to 38 s each on one H100.", "the free atom in r²SCAN, in our DFT code (1 atoms): 21 s on 8 vCPUs (AMD EPYC).", "the free atom in r²SCAN+rVV10, in our DFT code (1 atoms): 31 s on 8 vCPUs (AMD EPYC).", "the free atom in PBEsol, in our DFT code (1 atoms): 10 s on 8 vCPUs (AMD EPYC).", "the free atom in HSE06, in our DFT code (1 atoms): 35 s on 8 vCPUs (AMD EPYC).", "the free atom in DD-PBE0, in our DFT code (1 atoms): 70 s on 8 vCPUs (AMD EPYC).", "the guest's own crystal, relaxed in r²SCAN, in our DFT code (1 atoms): 8 s on 8 vCPUs (AMD EPYC).", "the guest's own crystal, relaxed in r²SCAN+rVV10, in our DFT code (1 atoms): 10 s on 8 vCPUs (AMD EPYC).", "the guest's own crystal, relaxed in PBEsol, in our DFT code (1 atoms): 7 s on 8 vCPUs (AMD EPYC)."]}